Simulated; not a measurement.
{"formula": "Li3P11", "space_group": "Cm", "property": "spin–orbit splittings at the band edges", "method": {"name": "r²SCAN with spin–orbit coupling", "program": "dft", "known_error": "In our tests on 11 semiconductors with no atom heavier than tellurium, r²SCAN's split-off energies were typically 5% under the measured ones (in Carrier and Wei, arXiv:cond-mat/0403409), while its gaps are usually too narrow, and its spin splittings have had only one test against measurement (Sakano et al., arXiv:1205.3005)."}, "notes": ["The bands, and so the gap, were made self-consistent with spin–orbit coupling, with no atom moved.", "Coordinates of k are in the reciprocal axes of the conventional cell.", "The remaining notes are on the crystal's structure and ground state.", "The gap in r²SCAN is typically 20 to 30% too narrow, by our tests."], "structure": {"cell": {"a": 13.093, "b": 7.502, "c": 6.77, "beta": 119.1}, "sites": [["Li", "2a", 0, 0, 0], ["Li", "2a", 0.294, 0, 0.0249], ["Li", "2a", 0.5876, 0, 0.8131], ["P", "2a", 0.0853, 0, 0.7222], ["P", "2a", 0.4963, 0, 0.0639], ["P", "2a", 0.8104, 0, 0.0473], ["P", "4b", 0.0232, 0.245, 0.5309], ["P", "4b", 0.0839, 0.2707, 0.2735], ["P", "4b", 0.2674, 0.3493, 0.4995], ["P", "4b", 0.3363, 0.2762, 0.2709]], "relaxed_in": "r²SCAN", "starting_structure": "a calculated one from the Open Quantum Materials Database"}, "values": {"r²SCAN_gap_without_the_coupling_eV": 1.32, "r²SCAN_gap_with_the_coupling_eV": 1.32, "valence_top_at": "Γ", "conduction_bottom_at": "near k = (0.53, 0, −0.36)", "valence_spin_splitting_meV": 0, "valence_spin_splitting_coefficient_α_eV_Å": "under 0.05", "conduction_spin_splitting_meV": 4}, "ground_state": {"method": "r²SCAN", "program": "dft", "energy_above_hull_meV_per_atom": 0, "magnetic_order": "none"}, "notes_on_the_results": {"notes": ["Without the coupling, neither edge is a threefold level that lies clear of the other bands, so no split-off energy is given.", "Spins at the valence edge: the band's two branches lie within 1 meV of each other. Near Γ they have no splitting that is linear in k, or one with a coefficient under 0.05 eV Å. The fit gives about 0.023, which is too small to be resolved here.", "Spins at the conduction edge: the band's two branches lie 3.6 meV apart. The edge is a valley away from the k-points at which time reversal makes them meet, so it has no linear coefficient."]}, "run_times": {"this_property": ["r²SCAN+SOC single point with band energies (14 atoms, 30 k-points, with a search for the band edges over many further k-points): 69 s on 16 vCPUs (Intel Xeon)."]}}